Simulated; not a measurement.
{"formula": "Pd2IrTe4", "space_group": "C2/m", "property": "optical response and colour of a metal", "method": {"name": "r²SCAN", "program": "dft", "known_error": "In our tests on 21 metals, its reflectance near 633 nm missed the measured one by 4 percentage points in the median, but by 19 to 28 in copper, TiN and AuAl₂, and in an earlier test by 38 in VN."}, "notes": ["The spectrum is that of independent particles, without local fields or spin–orbit coupling. The free electrons' damping isn't calculated, but taken as 0.1 eV. The transitions between bands are smeared by 0.1 eV, and their lifetimes, which would smooth peaks and dips, are left out.", "A reflectance is a flat surface's at normal incidence, and the colour is that of its mirror reflection in daylight. They and ε are means over polarisations. The film is free-standing and has that mean ε, and the sunlight is AM1.5G. The sphere is far smaller than the wavelength, and a value for a range is a mean over photon energy.", "The lowest plasmon is taken as the first energy at which ε₁ rises through zero with an ε₂ under 2, or under 5 if that zero is sharp. The strongest peak of energy loss can lie far higher. Over 8 eV ε₁ often grazes zero, so the plasmon can be many eV wide, and another zero could have counted. Its energy hasn't been tested against measurement."], "structure": {"cell": {"a": 12.983, "b": 4.121, "c": 6.893, "beta": 119.02}, "sites": [["Pd", "4i", 0.2685, 0, 0.2959], ["Ir", "2a", 0, 0, 0], ["Te", "4i", 0.1093, 0, 0.4471], ["Te", "4i", 0.3689, 0, 0.0183]], "relaxed_in": "r²SCAN", "starting_structure": "a calculated one from the Alexandria database"}, "values": {"unscreened_plasma_energy_of_free_electrons_eV": 3.75, "least_unscreened_plasma_energy_over_polarisations_eV": 3.27, "polarisation_of_plasmon_and_onset": "in the direction in which the crystal conducts best", "lowest_plasmon_eV": 18.59, "interband_onset_eV": null, "reflectance_percent": {"450 nm": 52, "550 nm": 54, "633 nm": 57, "650 nm": 58}, "permittivity_at_633_nm": {"ε1": -4.5, "ε2": 16}, "interband_ε2": {"0.5 eV": 83, "0.75 eV": 59, "1 eV": 41, "1.25 eV": 30, "1.5 eV": 23, "2 eV": 16, "3 eV": 11, "5 eV": 7.2}, "plasmonic_quality_−ε1/ε2_at_633_nm": 0.28, "colour_CIELAB": {"L*": 79, "a*": 1, "b*": 2, "C*": 2}, "sunlight_absorbed_by_an_opaque_piece_percent": 39, "daylight_through_a_10_nm_film_percent": 29, "width_of_hyperbolic_range_eV": 0.0, "absorption_of_a_small_sphere_in_water_um2_per_um3": {"400 to 700 nm": 20, "700 to 1350 nm": 5.2}, "mean_interband_ε2_from_800_to_2500_nm": 45}, "ground_state": {"method": "r²SCAN", "program": "dft", "energy_above_hull_meV_per_atom": 91, "magnetic_order": "none"}, "notes_on_the_results": {"notes": ["The free electrons' plasma energy is 3.75 eV (4.1 at 16° from a, 3.8 along b and 3.3 at 45° from c). The plasmon is given for light polarised in the direction in which the crystal conducts best. That polarisation's ε₁ first rises through zero at 3.35 eV, but with an ε₂ of 7.2 that is too damped to count as a plasmon. The lowest zero that is sharp, or has little loss, is the plasmon at 18.59 eV.", "For light polarised in the direction in which the crystal conducts best, the ε₂ of the transitions between bands is already over 1 at 0.3 eV, the lowest energy that is looked at, so no onset is given. A clear window, in which it stays under 1 just above the plasmon, is looked for only where the plasmon lies under 5 eV.", "At 633 nm, by axis, ε is −10 + 17i at 7° from a, −4.2 + 16i along b and 0.96 + 16i nearly perpendicular to the ab plane. Depending on the polarisation, the reflectance runs from 50 to 65%, a contrast of 15 points.", "The absorption of a small sphere of it in water has no strong, clear peak between 0.5 and 5 eV, but rises to 56 μm² per μm³ by 5 eV. The sphere's plasmon needs ε₁ near −3.5 and a small ε₂.", "From 4.06 eV to 5.76 eV, ε₁ is negative for one polarisation and positive for another, and that is the widest of several such stretches. But to count as hyperbolic it has to be larger in size than ε₂ in both, and no such range is 0.05 eV wide. Within that stretch it comes nearest at 5.14 eV, where ε is −1.2 + 7.1i at 59° from a and 1.2 + 7.4i along b."]}, "run_times": {"this_property": ["r²SCAN single point with independent-particle optics (7 atoms, 384 k-points, 121 bands, k·p interpolation between the k-points): 4.0 min on 4 vCPUs (AMD EPYC)."]}}